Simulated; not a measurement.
{"title": "AsH₃(g) → AsH₂* + H*, at neighbouring atoms of two dimers in one row (bare Ge and bare Ge) on Ge(001)-2×1", "sort": "dissociative adsorption", "process": "epitaxy on Ge from the vapour, or its doping, pretreatment or contamination", "equation": "AsH₃(g) → AsH₂* + H*", "surface": "Ge(001)-2×1: rows of dimers, eight to a cell. It is clean. The site is neighbouring atoms of two dimers in one row (Ge and Ge), which are bare. In the equation, * marks a group on the surface.", "molecules": ["arsine"], "series": [{"series": "dissociative adsorption, as the crystal changes (reaction: AsH₃(g) → AsH₂* + H*; face: (001)-2×1; cover of the other sites: none; site: neighbouring atoms of two dimers in one row)", "what_changes": "the crystal", "here": "Ge, at neighbouring atoms of two dimers in one row (bare Ge and bare Ge)"}, {"series": "dissociative adsorption, as the reaction changes (crystal: Ge; face: (001)-2×1; cover of the other sites: none; at neighbouring atoms of two dimers in one row (bare Ge and bare Ge))", "what_changes": "the reaction", "here": "AsH₃(g) → AsH₂* + H*"}, {"series": "dissociative adsorption, as the site changes (reaction: AsH₃(g) → AsH₂* + H*; crystal: Ge; face: (001)-2×1; cover of the other sites: none)", "what_changes": "the site", "here": "at neighbouring atoms of two dimers in one row (bare Ge and bare Ge)"}, {"series": "dissociative adsorption, as the site's atoms change (reaction: AsH₃(g) → AsH₂* + H*; crystal: Ge; face: (001)-2×1; cover of the other sites: none; site: neighbouring atoms of two dimers in one row)", "what_changes": "the site's atoms", "here": "at neighbouring atoms of two dimers in one row (bare Ge and bare Ge)"}], "method": {"slab": "The slab has 7 atomic layers, and was built at the bulk's r²SCAN+rVV10 lattice constants. Its lowest two layers are held, as is the underside's ending of H. The top's reconstruction and cover were chosen, and weren't tested against others. For this record DFT relaxed all but the 64 held atoms of the slab's 144 (Ge₁₁₂H₃₂), in a periodic cell of 16.00 by 16.00 Å at 90° (2.56 nm²) that is 25 Å high.", "dft": "Plane-wave PAW DFT in our DFT code, with a cutoff of 510 eV (around which the plane waves fade out), the single k-point (0.25, 0.25), Gaussian smearing of 0.02 eV and a dipole correction. Each gas is one molecule in a box, at the same cutoff. Structures were converged on r²SCAN+rVV10's own forces, to 0.03 eV/Å unless a doubt says otherwise, by our optimiser, in which a learned potential only chooses the next point. Each energy is then a single point with a search for lower electronic states, magnetic ones included. The values in HSE06-D3(BJ), rev-vdW-DF2 and RPBE are such single points on r²SCAN+rVV10's structures, and not those methods' own minima or saddles. RPBE has no dispersion term, so can put a state that dispersion binds, as it does a large adsorbed molecule, far too high.", "search": "Paths were searched with the potential PET-MAD (PET-MAD-S 1.6, learned from r²SCAN without spin), with D3(BJ) added. From 2 choices of reacting atoms it relaxed 112 poses with the bonds half made, tried to climb from 16 of them to saddles, and drove the bonds from 10 other starts, and found 23 paths, repeats included. 3 of the lowest paths were then tried in DFT. The record gives one that runs downhill from the gas if there is one, and otherwise the lowest, preferring those without side reactions. Each saddle has a negative curvature in DFT, and was followed down on both sides. A lower path, or another reaction altogether, may exist. Any barrier between the gas and the path's start wasn't searched for in DFT.", "zero_point_terms": "They are harmonic, from the vibrations of 11 atoms at and around the reacting bonds, with all the others held. Each is for r²SCAN+rVV10's own states, and needn't suit a method whose value is between others.", "warnings": "The optimiser's points go through the program's interface for dynamics, which can warn of a trajectory's energy whenever the search jumps to an unrelated structure. A real change of electronic state at a given structure shows against its single point, and is then listed as a doubt."}, "known_errors": ["This sort of step missed our check against measurements. Against 3 measured activation energies of hydrides' and HCl's sticking on Si(001) and Ge(001), with zero-point terms added and the lowest of our mechanisms for each, r²SCAN+rVV10 was off by 0.33 eV on average (98% of their mean size), and too low in each. On the same structures the error was 0.26 eV (77%) in HSE06-D3(BJ), 0.21 eV (62%) in rev-vdW-DF2, 0.19 eV (57%) in RPBE. An apparent activation energy of sticking is only a rough measure of the saddle's energy from the gas.", "In 94 random steps of this kind, a second search with two to four times the tries found a path more than 0.1 eV lower, or one with no barrier, in 6, where barriers averaged 1.0 eV. Six slower ones hadn't ended, and neither search can find a mechanism that wasn't among its routes.", "On our structures, mostly of non-metals, VASP's single points repeated 133 of r²SCAN+rVV10's barriers to 0.008 eV on average (1% of their mean size), and 159 reaction energies to 0.012 eV (1%). A finer k-mesh moved such values by under 0.01 eV on average (under 1%), and by 0.17 eV at most.", "Energies are electronic ones, extrapolated to no smearing, with no zero-point, thermal or entropy terms and no spin–orbit coupling. They hold for this slab and coverage, and the slab's size wasn't varied for this case."], "reacting_bonds": {"site_and_mechanism": "AsH₂ goes to a surface Ge atom and H to the other", "bonds_to_form": ["As145–Ge11", "H146–Ge15"], "bonds_to_break": ["As145–H146"]}, "outcome": "One saddle was found on the path.", "values": [{"quantity": "barrier", "definition": "The energy of the saddle less that of the path's start.", "eV": {"r²SCAN+rVV10": 0.42, "HSE06-D3(BJ)": 0.52, "rev-vdW-DF2": 0.45, "RPBE": 0.47}, "agreement": "The slab's 3 methods with dispersion span 0.10 eV, or 24% of r²SCAN+rVV10's value.", "zero_point_term_to_add_eV": {"r²SCAN+rVV10": -0.1}}, {"quantity": "saddle's energy from the gas", "definition": "The energy of the saddle less that of the reactants apart. It's negative where the saddle lies below the gas's level.", "eV": {"r²SCAN+rVV10": -0.4, "HSE06-D3(BJ)": -0.45, "rev-vdW-DF2": -0.17, "RPBE": 0.28}, "agreement": "The slab's 3 methods with dispersion agree on the sign, and span 0.28 eV, or 70% of r²SCAN+rVV10's value. RPBE, without dispersion, has the opposite sign to r²SCAN+rVV10.", "zero_point_term_to_add_eV": {"r²SCAN+rVV10": -0.04}}, {"quantity": "reverse barrier", "definition": "The energy of the saddle less that of the path's end.", "eV": {"r²SCAN+rVV10": 1.14, "HSE06-D3(BJ)": 1.15, "rev-vdW-DF2": 1.03, "RPBE": 1.07}, "agreement": "The slab's 3 methods with dispersion span 0.12 eV, or 11% of r²SCAN+rVV10's value.", "zero_point_term_to_add_eV": {"r²SCAN+rVV10": -0.08}}, {"quantity": "adsorption energy", "definition": "The energy of the path's start less that of the reactants apart. It's negative where the gas binds. In that state Ge11–As145 formed already, though none of the step's bonds has parted. Only places near the reacting sites were searched.", "eV": {"r²SCAN+rVV10": -0.82, "HSE06-D3(BJ)": -0.97, "rev-vdW-DF2": -0.62, "RPBE": -0.2}, "agreement": "The slab's 3 methods with dispersion agree on the sign, and span 0.35 eV, or 43% of r²SCAN+rVV10's value. RPBE, without dispersion, has the same sign as r²SCAN+rVV10.", "zero_point_term_to_add_eV": {"r²SCAN+rVV10": 0.06}}, {"quantity": "reaction energy", "definition": "The energy of the path's end less that of the reactants apart. It's negative where the step releases energy. The product is the minimum in which this path ends, and may not be the lowest.", "eV": {"r²SCAN+rVV10": -1.54, "HSE06-D3(BJ)": -1.6, "rev-vdW-DF2": -1.2, "RPBE": -0.79}, "agreement": "The slab's 3 methods with dispersion agree on the sign, and span 0.40 eV, or 26% of r²SCAN+rVV10's value. RPBE, without dispersion, has the same sign as r²SCAN+rVV10.", "zero_point_term_to_add_eV": {"r²SCAN+rVV10": 0.04}}], "rate_constants": {"about": "log₁₀ of rates in s⁻¹ over one saddle at one site, by harmonic transition-state theory. Each takes its method's energies, and r²SCAN+rVV10's quantum vibrations of the atoms that the zero-point terms cover, with those under 50 cm⁻¹ raised to that. The spread is that of the methods with dispersion. It isn't the whole error, since tunnelling, other paths, anharmonic motion and the other atoms' entropy are left out. None is given where a barrier is too low for the theory, or from a molecule that the method binds by under 3kT. They haven't been checked against measurements, and aren't rates of growth or etching.", "tables": [{"of": "From the gas over the saddle. It's for a free site and an ideal gas at 1 Torr, and holds while adsorbed molecules mostly desorb again. None is given where they would mostly fill the site.", "rates": [{"celsius": 300, "log10_per_second": {"r²SCAN+rVV10": null, "HSE06-D3(BJ)": null, "rev-vdW-DF2": 3.4, "RPBE": -0.5}}, {"celsius": 400, "log10_per_second": {"r²SCAN+rVV10": null, "HSE06-D3(BJ)": null, "rev-vdW-DF2": 3.2, "RPBE": -0.1}}, {"celsius": 500, "log10_per_second": {"r²SCAN+rVV10": 4.6, "HSE06-D3(BJ)": null, "rev-vdW-DF2": 3.1, "RPBE": 0.2}}]}, {"of": "From the path's start over the saddle. The molecule can desorb instead, so this doesn't rank gases by how readily they react.", "rates": [{"celsius": 300, "log10_per_second": {"r²SCAN+rVV10": 9.3, "HSE06-D3(BJ)": 8.4, "rev-vdW-DF2": 9.0, "RPBE": null}, "spread_in_decades": 0.9}, {"celsius": 400, "log10_per_second": {"r²SCAN+rVV10": 9.8, "HSE06-D3(BJ)": 9.0, "rev-vdW-DF2": 9.5, "RPBE": null}, "spread_in_decades": 0.8}, {"celsius": 500, "log10_per_second": {"r²SCAN+rVV10": 10.1, "HSE06-D3(BJ)": 9.4, "rev-vdW-DF2": 9.9, "RPBE": null}, "spread_in_decades": 0.7}]}, {"of": "Backwards from the path's end over the saddle.", "rates": [{"celsius": 300, "log10_per_second": {"r²SCAN+rVV10": 3.2, "HSE06-D3(BJ)": 3.1, "rev-vdW-DF2": 4.1, "RPBE": 3.9}, "spread_in_decades": 1.0}, {"celsius": 400, "log10_per_second": {"r²SCAN+rVV10": 4.6, "HSE06-D3(BJ)": 4.6, "rev-vdW-DF2": 5.4, "RPBE": 5.2}, "spread_in_decades": 0.8}, {"celsius": 500, "log10_per_second": {"r²SCAN+rVV10": 5.7, "HSE06-D3(BJ)": 5.6, "rev-vdW-DF2": 6.4, "RPBE": 6.2}, "spread_in_decades": 0.8}]}]}, "states": {"about": "All of these are r²SCAN+rVV10's, unless a key names another method. An atom's number is its place in the cell, and a bonded neighbour is any atom within about 1.3 times the sum of the covalent radii, which at a saddle can be a mere contact. Energies count from the surface before the step, with any arriving gas far away. An imaginary wavenumber is from DFT's curvature along a direction that the optimiser's model gave, so its size is a lower limit. Stiff vibrations are the harmonic ones above 1300 cm⁻¹, of the atoms around the reacting bonds alone. Bader's charges are left out where their basins were doubtful, and on a slab with covalent bonds between like atoms, where their signs can mislead. Löwdin's are on another scale, and are too positive by the electrons that their orbitals miss, as their mean shows. A slab's gap and edges are those of the whole thin slab at its k-points, surface states and underside included, so they aren't the material's own. Those points omit Γ, so they can overstate even the slab's gap, and serve only to compare states. Where a molecule has no bound empty level, its LUMO is a state of its box. The dipole is the whole cell's, and is positive where its positive end is on top.", "in_order": [{"state": "the surface before the step", "is": "a minimum", "bonded_neighbours_Å": {"Ge11": "Ge27 2.44, Ge23 2.44, Ge12 2.53", "Ge15": "Ge27 2.53, Ge31 2.53, Ge16 2.53"}, "loewdin_charges_e": {"Ge11": 0.2, "Ge15": -0.09, "mean of all atoms": 0.03}, "gap_eV": {"r²SCAN+rVV10": 0.72, "HSE06-D3(BJ)": 1.07}, "band_edges_from_the_vacuum_eV": {"r²SCAN+rVV10": {"highest_filled": -5.14, "lowest_empty": -4.41}, "HSE06-D3(BJ)": {"highest_filled": -5.23, "lowest_empty": -4.15}}, "dipole_e_Å": -0.1}, {"state": "the arriving gas", "is": "a molecule of AsH₃", "lengths_Å": {"As145–H146": 1.52}, "stiff_vibrations_per_cm": [2189, 2204, 2204], "bonded_neighbours_Å": {"As145": "H148 1.52, H147 1.52, H146 1.52", "H146": "As145 1.52"}, "loewdin_charges_e": {"As145": 0.09, "H146": 0.03, "mean of all atoms": 0.04}, "homo_lumo_gap_eV": {"r²SCAN+rVV10": 6.79, "HSE06-D3(BJ)": 6.85}}, {"state": "the path's start", "is": "a minimum", "energy_eV": -0.82, "lengths_Å": {"As145–Ge11": 2.53, "H146–Ge15": 3.83, "As145–H146": 1.5}, "stiff_vibrations_per_cm": [2129, 2239, 2257], "bonded_neighbours_Å": {"Ge11": "Ge23 2.47, Ge27 2.47, Ge12 2.59, As145 2.53", "Ge15": "Ge16 2.52, Ge31 2.52, Ge27 2.53", "As145": "H146 1.50, H147 1.50, H148 1.51, Ge11 2.53", "H146": "As145 1.50"}, "loewdin_charges_e": {"Ge11": 0.05, "Ge15": -0.15, "As145": 0.41, "H146": 0.06, "mean of all atoms": 0.03}, "gap_eV": {"r²SCAN+rVV10": 0.73, "HSE06-D3(BJ)": 1.08}, "dipole_e_Å": 0.34}, {"state": "the saddle", "is": "a saddle", "energy_eV": -0.4, "lengths_Å": {"As145–Ge11": 2.46, "H146–Ge15": 1.88, "As145–H146": 1.79}, "angles_deg": {"H146–As145–Ge11": 99, "As145–H146–Ge15": 143}, "imaginary_wavenumber_per_cm": 790, "stiff_vibrations_per_cm": [2177, 2213], "bonded_neighbours_Å": {"Ge11": "As145 2.46, Ge27 2.48, Ge23 2.48, Ge12 2.58", "Ge15": "H146 1.88, Ge31 2.50, Ge27 2.50, Ge16 2.50", "As145": "H148 1.51, H147 1.51, H146 1.79, Ge11 2.46", "H146": "As145 1.79, Ge15 1.88"}, "loewdin_charges_e": {"Ge11": 0.04, "Ge15": -0.1, "As145": 0.25, "H146": 0.04, "mean of all atoms": 0.03}, "gap_eV": {"r²SCAN+rVV10": 0.73, "HSE06-D3(BJ)": 1.08}, "dipole_e_Å": 0.18}, {"state": "the path's end", "is": "a minimum", "energy_eV": -1.54, "lengths_Å": {"As145–Ge11": 2.45, "H146–Ge15": 1.54, "As145–H146": 4.04}, "stiff_vibrations_per_cm": [2057, 2130, 2160], "bonded_neighbours_Å": {"Ge11": "As145 2.45, Ge27 2.46, Ge23 2.47, Ge12 2.59", "Ge15": "H146 1.54, Ge31 2.45, Ge27 2.45, Ge16 2.50", "As145": "H147 1.52, H148 1.52, Ge11 2.45", "H146": "Ge15 1.54"}, "loewdin_charges_e": {"Ge11": 0.06, "Ge15": 0.1, "As145": 0.02, "H146": -0.01, "mean of all atoms": 0.03}, "gap_eV": {"r²SCAN+rVV10": 0.73, "HSE06-D3(BJ)": 1.07}, "dipole_e_Å": -0.13}]}, "structures": {"about": "Positions in Å of the reacting groups and the atoms that hold them, with the vacuum along +z. The slab is periodic in its plane, so two bonded atoms may be printed a cell apart. The minima and saddles are r²SCAN+rVV10's.", "the path's start": "Ge11 8.88 8.00 15.08; Ge12 11.37 8.00 15.79; Ge15 8.61 11.98 15.71; Ge16 11.00 12.00 14.90; Ge23 8.11 5.87 14.08; Ge27 8.11 10.13 14.08; Ge31 8.09 13.87 14.13; As145 7.49 8.02 17.19; H146 7.61 9.19 18.13; H147 7.57 6.89 18.17; H148 5.99 8.04 16.94", "the saddle": "Ge11 8.86 8.03 15.20; Ge12 11.37 8.03 15.78; Ge15 8.66 11.93 15.52; Ge16 11.08 11.98 14.88; Ge23 8.09 5.91 14.17; Ge27 8.15 10.05 13.96; Ge31 8.06 13.91 14.14; As145 7.87 9.00 17.23; H146 8.20 10.73 16.90; H147 8.22 8.36 18.55; H148 6.38 8.81 17.23", "the path's end": "Ge11 8.80 7.97 15.38; Ge12 11.35 7.99 15.79; Ge15 8.72 11.98 15.26; Ge16 11.20 11.98 14.89; Ge23 8.12 5.95 14.13; Ge27 8.08 9.93 14.08; Ge31 8.06 14.01 14.06; As145 7.67 8.14 17.55; H146 8.40 12.03 16.76; H147 7.96 6.68 17.87; H148 6.32 7.79 16.95"}, "run_times": ["relaxations with the learned potential PET-MAD and D3(BJ) (144 atoms): 27 s on 8 vCPUs (AMD EPYC).", "r²SCAN+rVV10 relaxation in our DFT code, with the learned potential PET-MAD choosing the steps, 8 runs (144 to 150 atoms): 69 to 598 s each on 16 vCPUs (AMD EPYC, Intel Xeon).", "r²SCAN+rVV10 single point in our DFT code, with a search for lower electronic states, 9 runs (144 to 148 atoms): 153 to 1,068 s each on 16 vCPUs (AMD EPYC, AMD EPYC 9755).", "search for the step's paths with the learned potential PET-MAD and D3(BJ) (148 atoms): 1,115 s on 16 vCPUs (Intel Xeon).", "r²SCAN+rVV10 relaxation of a molecule in our DFT code, with the learned potential PET-MAD choosing the steps (4 atoms): 14 s on 8 vCPUs (AMD EPYC).", "r²SCAN+rVV10 single point of a molecule in our DFT code, with a search for lower electronic states (4 atoms): 15 s on 8 vCPUs (AMD EPYC).", "r²SCAN+rVV10 search for saddles and their ends in our DFT code, with the learned potential PET-MAD choosing the steps (148 atoms): 2,666 s on 16 vCPUs (AMD EPYC).", "rev-vdW-DF2 single point of a molecule in our DFT code, with a search for lower electronic states (4 atoms): 11 s on 8 vCPUs (AMD EPYC).", "RPBE single point of a molecule in our DFT code, with a search for lower electronic states (4 atoms): 7 s on 8 vCPUs (AMD EPYC).", "HSE06-D3(BJ) single point of a molecule in our DFT code, with a search for lower electronic states (4 atoms): 12 s on 8 vCPUs (AMD EPYC).", "rev-vdW-DF2 single point in our DFT code, with a search for lower electronic states (144 atoms): 121 s on 16 vCPUs (AMD EPYC).", "RPBE single point in our DFT code, with a search for lower electronic states (144 atoms): 123 s on 16 vCPUs (AMD EPYC).", "HSE06-D3(BJ) single point in our DFT code, with a search for lower electronic states (144 atoms): 33 s on one H200.", "rev-vdW-DF2 single points on 3 structures in our DFT code, with a search for lower electronic states (148 atoms): 1,025 s on 16 vCPUs (AMD EPYC).", "RPBE single points on 3 structures in our DFT code, with a search for lower electronic states (148 atoms): 709 s on 16 vCPUs (AMD EPYC).", "HSE06-D3(BJ) single points on 3 structures in our DFT code, with a search for lower electronic states (148 atoms): 102 s on one H200.", "r²SCAN+rVV10 force constants by finite differences in our DFT code, 4 runs (144 to 148 atoms): 932 to 2,134 s each on 16 vCPUs (AMD EPYC).", "r²SCAN+rVV10 force constants by finite differences in our DFT code (4 atoms): 38 s on 8 vCPUs (AMD EPYC)."]}